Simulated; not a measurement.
{"formula": "La6MgCu2", "space_group": "Immm", "property": "relaxed structure and formation energy", "method": {"name": "r²SCAN", "program": "dft", "known_error": "On alloys and other crystals with few anions or none in our tests, it missed measured formation enthalpies by 0.05 eV per atom and volumes by 1.5% on average. Its competing phases and elements may have used any of our builds. Put on one zero, their energies agreed within 0.13 meV per atom in nine of ten, but about one magnetic run in fifty ended in another state."}, "notes": ["The hull is built from a list of measured and predicted phases of these elements, in the same method. Most of those were relaxed by a learned potential and then loosely by DFT, which in a few left the potential's cell as it was.", "In our tests the cohesive energies of 22 transition metals missed by 0.4 eV per atom on average, and a compound carries its elements' errors in proportion.", "The states at the Fermi level are averaged over about 0.1 eV.", "A label such as La1 counts that element's sites, in the structure's order.", "The formation energy is relative to double hcp La, hcp Mg and fcc Cu.", "Our list of phases has no other structure of this formula, so none was compared."], "values": {"formation_energy_eV_per_atom": -0.069, "energy_above_hull_meV_per_atom": 39, "cohesive_energy_eV_per_atom": 3.74, "band_gap_eV": 0.0, "states_at_fermi_level_per_eV_per_atom": 1.07, "unenhanced_sommerfeld_coefficient_mJ_per_K2_per_mol_of_atoms": 2.52, "density_g_per_cm3": 5.81, "volume_Å3_per_atom": 31.3, "magnetic_order": "none", "dimensions_of_bonding": 3, "is_polar": false, "nearest_neighbours_Å": {"Cu–Cu": 2.59, "La–Cu": 2.9, "La–Mg": 3.28}, "neighbours": {"La1": "2 Cu at 2.90 and 3.66 Å, 2 Mg at 3.28 and 3.60 Å and 8 La (2 at 3.77, 2 at 3.81 and 4 at 3.82 Å)", "La2": "3 Cu (1 at 2.94 and 2 at 3.22 Å), 6 La at 3.55 to 3.81 Å and 1 Mg at 3.57 Å", "La3": "3 Cu (2 at 3.02 and 1 at 3.20 Å), 2 Mg at 3.39 and 3.96 Å and 10 La at 3.76 to 4.10 Å", "Mg1": "8 La (4 at 3.28 and 4 at 3.39 Å) and 2 Cu at 3.40 Å", "Mg2": "12 La (4 at 3.57, 4 at 3.60 and 4 at 3.96 Å) [icosahedron]", "Cu1": "8 La (2 at 2.90, 2 at 3.20 and 4 at 3.22 Å) and 1 Mg at 3.40 Å", "Cu2": "1 Cu at 2.59 Å and 8 La (2 at 2.94, 4 at 3.02 and 2 at 3.66 Å)"}, "lowest_mixture_of_other_formulas": [{"formula": "La4Mg", "space_group": "I4/mmm", "share_of_atoms": 0.556, "formation_energy_eV_per_atom": -0.065, "structure_is_from": "the Materials Project"}, {"formula": "LaCu", "space_group": "Pnma", "share_of_atoms": 0.444, "formation_energy_eV_per_atom": -0.162, "structure_is_from": "the Materials Project"}], "energy_above_that_mixture_meV_per_atom": 39}, "structure": {"cell": {"a": 9.6, "b": 10.623, "c": 11.049}, "sites": [["La", "8l", 0, 0.193, 0.2321], ["La", "8m", 0.3149, 0, 0.3288], ["La", "8n", 0.2938, 0.177, 0], ["Mg", "2a", 0, 0, 0], ["Mg", "2c", 0.5, 0.5, 0], ["Cu", "4g", 0, 0.3201, 0], ["Cu", "4j", 0.5, 0, 0.117]], "relaxed_in": "r²SCAN", "before_relaxation": {"source": "a calculated one from the Alexandria database", "space_group": "Immm", "cell": {"a": 9.943, "b": 10.359, "c": 10.748}, "sites": [["La", "8l", 0, 0.197, 0.2428], ["La", "8m", 0.3028, 0, 0.3204], ["La", "8n", 0.281, 0.1816, 0], ["Mg", "2a", 0, 0, 0], ["Mg", "2c", 0.5, 0.5, 0], ["Cu", "4g", 0, 0.346, 0], ["Cu", "4j", 0.5, 0, 0.117]]}}, "notes_on_the_results": {"notes": ["DFT reaches this structure both by itself and after a learned potential has taken the relaxation's first steps. No distortion of lower symmetry was looked for, except any that an order of spins or orbitals brings, so the crystal may be unstable against one.", "No lower state came from starting with parallel or opposed spins. The first, coarse run had moments, which died in the relaxation."]}, "run_times": {"relaxation_and_ground_state": ["The learned potential PET-MAD, first guess at the structure, which DFT may not use (18 atoms): 13 s on 4 vCPUs (Intel Xeon).", "r²SCAN single point, 2 runs (18 atoms, spin-polarised): 1.8 min (16 k-points) and 3.4 min (3×3×3 k-mesh) on 4 vCPUs (Intel Xeon).", "r²SCAN single point, 16 runs: from 14 s (18 atoms, 96 k-points, light settings) to 2.5 min (36 atoms, 48 k-points, spin-polarised, light settings) on 16 vCPUs (Intel Xeon), summing to 19 min.", "r²SCAN relaxation, 3 runs (18 atoms, 8 steps): from 24 s (3×3×3 k-mesh) to 2.0 min (72 k-points, spin-polarised) on 16 vCPUs (Intel Xeon), summing to 4.0 min.", "r²SCAN single point with band energies (18 atoms, 96 k-points, bands at 90 k-points): 97 s on 16 vCPUs (Intel Xeon).", "Together these used 6.8 vCPU-hours."]}}